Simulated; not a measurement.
{"film": "Pt", "face": "Pt(111)", "precursor": "Pt(CH3)2(CO)2", "co_reactants": ["O2", "CH3OH"], "about": "A calculated cycle of thermal atomic layer deposition (ALD), in growth on one face of the film itself, so it says nothing of nucleation on another material. Its values are calculated, and use a measurement only where they say so. The precursor and the process may never have been tried, and volatility wasn't calculated. * marks an adsorbed species, (g) a gas and (s) a solid. Formulas show which atoms are joined, and no multiple bonds.", "caveat": "In rev-vdW-DF2's tests of this slab with Cl, CO and an adatom, a finer k-mesh than the energies' moved an energy of adsorption by up to 0.02 eV (1.5%), a wider cell (where the site was the same) by 0.03 eV (1.7%), and more held layers by 0.04 eV (2.7%), where the percentages are of those energies' mean size.", "series": ["Thermal ALD on Pt(111) with O2 and then CH3OH, in which the metal's precursor changes", "Thermal ALD on Pt(111) from Pt(CH3)2(CO)2, in which the co-reactant changes", "Thermal ALD from Pt(CH3)2(CO)2 and O2 and then CH3OH, in which the film or its face changes"], "conditions": "Pt(CH3)2(CO)2 at 10 Pa for 2 s, then O2 at 100 Pa for 10 s, then CH3OH at 100 Pa for 10 s, each followed by 5 s in vacuum.", "method": {"slab": "The slab was cut from the crystal at rev-vdW-DF2's lattice (a = 3.954 Å), and is 6.8 Å thick, with its lowest 50% of atoms held.", "dft": "Plane-wave PAW DFT in our DFT code. Each adsorbed fragment and each step was calculated alone on a slab about 11 to 14 Å wide. Learned potentials proposed poses and paths, and rev-vdW-DF2 gave the structures and the adsorbates' harmonic vibrations. r²SCAN+rVV10, optB88-vdW and RPBE are single points on those. optB88-vdW is close kin to rev-vdW-DF2, so their agreement shows little. RPBE has no dispersion, and can leave a molecule unbound on those structures, which acts as a false barrier to its landing, so its kinetics means little for bulky precursors.", "network": "The steps were listed by rule: the loss of each ligand, the scissions of small fragments, chosen transfers of H and of ligands, and the ways to volatile products. A step outside that list may be faster. A metal complex or silane that any of our cycles doses is taken only in the pose in which it lands, even where a step makes it on the face. Some have a form that is lower by 0.2 to about 2 eV, so such a step can be far too slow. No step here joins C* to C2*, which can matter. ", "rates": "Harmonic transition-state theory, on the adsorbates' own modes less a saddle's lowest, with those under 50 cm⁻¹ raised to that, and ideal gases with their full entropy. There's no tunnelling, and equivalent paths count once. Diffusion and a molecule's landing in its adsorbed state are assumed to have no barrier. An atom joins or leaves a solid, with no barrier, as a bare adatom. On a flat face a lone one usually lies well above the solid, so the last ligand may leave more easily at a real step or island. A metal atom can also do so with one of the face's O, as at a kink, and in a further run with one halogen. Either can give etching, which may or may not be real. Where DFT's layers of a compound film's own elements, or of Al or Zn, gather into islands, atoms also pass straight between those and the solids, which can speed etching as well as growth, though a step's values are a lone adatom's. Other atoms first have to leave theirs.", "simulation": "Our own mean-field rate equations, with 15 sites a nm² and nothing fitted to measurements, ran from the clean face for up to 100 cycles. Residues can go on building up for thousands, so even a growth that isn't marked as still changing may later fall, or stop. By-products never return, one with a metal, Si or B but no C or H leaves no faster than its vapour pressure in that functional allows (where it isn't also a reactant, and the calculated solids and 100 Pa of O2 can make it up; RPBE's is often many powers of ten above the others', and can give false etching), and the face keeps its structure. In a cycle, residues stay on top and block the face, and a solid that their chemical potentials favour is only noted. The precursor was also run by itself, on the steps that all its cycles on this face share, and once more with its metal's carbides, nitrides, oxides and phosphides free to grow and one atomic layer of the film within reach. Any carbon of its own can also become graphite, with no barrier, in a third such run, and in no other. In those three its own O, and its N except on a nitride, are crowded as its other fragments are. No other solid has a surface of its own, so the model can miss the growth of an oxide that ends a real window. The cycles ended sooner only where they repeated exactly, or were very slow to integrate. Any others are marked as still changing if their deposit varied by over 5% plus 0.005 atoms a nm² in the last 30, unless they swing. A swing's mean can depend on the time steps. Bare foreign adatoms that are under 1e-20 a site name no solid, unless the face also holds islands of them, or bare carbon chains.", "crowding": "A fragment's binding weakens as in DFT's layers of it, or of one with the same two or more atoms other than H, and steeply beyond the densest, which a small cell can make too sharp for a large ligand. Any other, and NH3, is raised by the layer's spreading pressure times its van der Waals footprint, and if it's volatile by at most its binding. Any attraction in DFT's layers is left out, unless single atoms gather into islands. A gas with a calculated vapour pressure counts as volatile above 1e-4 Pa, a sharp switch that can itself start or stop the growth. Only this cycle's own layers lend their curves, so another cycle on this face may crowd the same fragment differently. A molecule that may lie on top of the layer takes almost no room, so one that evaporates slowly can pile up past a layer. A metal complex's saddle is raised as its reactants are, and any other by the mean of its two sides. There are no hydrogen bonds between unlike species, so NH3 and H2O are hindered too much. In 5678 of our rev-vdW-DF2 calculations of a fragment or a saddle in a layer of another, made after this rule was chosen, the mean rise was 0.52 eV, and 0.80 eV by this rule, whose mean error was 0.50 eV (77% of the rises' mean size). 40% of those layers were of O, CO, Cl or F, and 75% on pure metals. A full layer can jam, since a step's products need their whole size in it, which can give a false lack of growth. Growth can be very sensitive to those sizes: making one residue 7% smaller cut one cycle's a hundredfold, and giving fragments that differ only in H their own sizes, in place of one, moved some onsets by over 200 K, in several functionals alike. The model also assumes that H crowds only H, that bare metal atoms crowd only each other, that a co-reactant's own O, N, halogen, Si, B, Al or Zn species crowd only each other (but for O beside a halide or oxide precursor), and that all the rest crowd each other. In DFT's layers those groups do crowd each other. The assumption stands in for a real layer's defects and for reactions on top of it, so the groups' amounts can add up to more than a real face holds. One further run has a single group."}, "checks_against_measurements": ["This model missed our pass mark against published processes (70% of each outcome right, and temperatures within 50 K, better than guessing their median and 75% in order). So did an earlier version, whose cases guided its changes. It ran at its own doses, on flat faces, and is fitted to no case, but wasn't built blind to any. Growth counted, self-limited or not, at any temperature that the paper tried, unless one foreign solid stayed favoured. The figures are rev-vdW-DF2's. Its new cases are too few for a pass. Of 6 processes that grew the metal, it grew it in 3, but all of those are just old cases with one more dose. In 6 that grew an oxide or a nitride, it grew no metal, but nothing else either. For 7 precursors, its temperatures of decomposition were a mean 219 K from the published ones (42% of the absolute temperature; +162 K with its sign), or 120 K (23%; +40 K) if their carbon can become graphite, against 85 K for guessing their median. Many of the published ones are only upper bounds, and one is disputed. On the old cases, which are no test of the changes, it grew the metal in 19 of the 24 that did (RPBE in 4, and rev-vdW-DF2 in 2 if every adsorbate crowds every other), and wrongly in 3 of the 11 that didn't. It was off by 78 K (16%; +58 K) in 18 lowest reported temperatures of growth, against 47 K for guessing, and by 267 K (50%; +255 K) in 8 of decomposition, or 126 K (24%; +37 K) with graphite, against 86 K. Temperatures outside 50 to 650 °C count as those ends, and without graphite 9 of the 15 precursors didn't decompose below 650 °C. Most of the processes that grew the metal burn the ligands of Ru, Rh or Ir, and none confirms the model's growth from a chloride, or of a silicide or an aluminide.", "The model also missed our pass mark on published processes for Co, Cu, Ni, Pt, W and four nitrides, with no silicide or aluminide among them. They were listed beforehand, but the model was then changed after runs on closely related cycles, and a few weren't calculated. In rev-vdW-DF2 it grew the metal in 13 of 15 that did (7 if every adsorbate crowds every other, and 4 in RPBE), though two of those were only a Cu precursor's own decomposition. The count stayed at 13 until more of nitrogen's steps were added, which made it 14, but that came after these results had been seen, so the gain is no test. It grew the metal in just 2 of 12 more that had been set aside as poorer tests. It grew a conducting nitride in 2 of 10 that did, and only from 450 °C. Of 28 that gave an oxide, another nitride or nothing, it wrongly grew the conductor in 11 (4 with that crowding), and nothing in 14. With O₂ or O₃ as the only co-reactant, all 12 processes of Co, Cu, Ni and W really gave oxides, but it gave the metal in 7. It was off by a mean 122 K (23% of the absolute temperature; +89 K with its sign) in 11 lowest reported temperatures of growth, most of all on the nitrides, against 79 K for guessing their median. In 11 temperatures of decomposition, many only bounds and none on Cu or Ni, it was off by 264 K (51%; +264 K), or 135 K (26%; +84 K) with graphite, against 66 K. Those figures count as 650 °C the 2 that didn't grow below that, and the 7 that didn't decompose (1 with graphite).", "Against the tabulated enthalpies of 26 whole reactions of 12 precursors (halides, carbonyls and RuO₄), for each molecule of precursor, the mean absolute error was 1.57 eV (47% of the mean size) in rev-vdW-DF2, 1.59 (47%) in r²SCAN+rVV10, 1.94 (57%) in optB88-vdW and 1.76 (52%) in RPBE. Every one was too far uphill in every method, so the methods' spread doesn't show this error. VASP repeated three of them in all but RPBE, and was a further 0.05 to 0.36 eV uphill (2% to 13% of the error). In rev-vdW-DF2, 93 differences between them of over 0.3 eV (5.1 on average) were 15% off, and 95% had the right sign. So rev-vdW-DF2 missed our pass mark (0.5 eV and 15%). For 3 that burn two precursors' ligands, the mean absolute error was 5.53 eV (8.9% of the mean size) in rev-vdW-DF2, 4.46 (7.1%) in r²SCAN+rVV10, 5.67 (9.1%) in optB88-vdW and 4.88 (7.8%) in RPBE. So rev-vdW-DF2 missed our pass mark (the same).", "Against 15 barriers of small molecules on Ru, Rh, Ir and NiAl, derived from measurements (three are those of functionals that match molecular beams, one of them RPBE), the mean absolute error was 0.41 eV (46% of the mean size) in rev-vdW-DF2, 0.50 (55%) in r²SCAN+rVV10, 0.35 (39%) in optB88-vdW and 0.16 (18%) in RPBE. On average rev-vdW-DF2 put the 7 from the gas 0.56 eV (77%) too low, the 5 splittings on the surface 0.29 eV (31%) too low and the 3 recombinations 0.28 eV (22%) too high. In rev-vdW-DF2, 29 differences between them of over 0.2 eV (0.87 on average) were 58% off, and 86% had the right sign. So rev-vdW-DF2 missed our pass mark (0.2 eV and 25%, with differences under 50% off and 85% right in sign). RPBE met it. Trends between faces are barely tested. No measured case had a halogen, a precursor or a large ligand, or was on Mo or a silicide.", "Against 9 binding energies of H, O and small molecules on Ru, Rh and Ir, derived from measurements, the mean absolute error was 0.33 eV (29% of the mean size) in rev-vdW-DF2, 0.49 (43%) in r²SCAN+rVV10, 0.33 (29%) in optB88-vdW and 0.29 (25%) in RPBE. In rev-vdW-DF2, all of them were too strong. RPBE's error is mostly that of NH₃ and two alkanes, which it binds too weakly or not at all. In rev-vdW-DF2, 7 differences between them of over 0.2 eV (0.61 on average) were 25% off, and 100% had the right sign. So rev-vdW-DF2 missed our pass mark (0.2 eV and 25%, with differences under 50% off and 85% right in sign). Trends between faces are barely tested. No measured case had a halogen, a precursor or a large ligand, or was on Mo or a compound."], "this_network": {"fragments": 50, "steps": {"with a saddle": 96, "with no saddle on their lowest proposed path": 4, "with an estimated top": 2, "left out for want of a value": 1}, "layers": 10, "left_out": ["CH3OH* → CH3* + OH*"]}, "how_steps_are_given": "Each functional's list is the reaction energy and the barrier (electronic, in eV), and log10 of the rate constant per second at 200, 300 and 400 °C. All are for the bare face, and count from reactants that lie apart, so crowding changes them. A rate is the constant times each reactant's coverage, and a landing's is for one site at its dose's pressure. The bonds and the prefactor are rev-vdW-DF2's, and the prefactor goes with the electronic barrier at 300 °C. The lists of fastest steps rank only scissions, chosen transfers and desorption, and not additions or most other reverse steps, which may be faster.", "cycle": {"simulation": "rev-vdW-DF2's at 150 °C", "outcome": "self-limited growth, with solid C favoured", "its last cycle's balance for each Pt atom, to two figures, without traces but with side reactions, which an endless supply of gas can make huge": "Pt(CH3)2(CO)2(g) + 0.72 CH3OH(g) + 0.81 O2(g) → Pt(s) + 0.75 CO2(g) + 0.22 C2H2(g) + 2.5 CO(g) + 1.8 H2(g) + CH4(g) + 0.35 H2O(g)", "doubt": "For its gases to leave at 150 °C, the model's crowding has to weaken their binding: C2H2's by at least 1.1 eV. On a real face they may stay, or react in another way.", "route": "One closed route along that cycle's net flows, for one unit of Pt. Others run beside it, so its net reaction needn't be the balance. On balance this route takes up no CH3OH.", "net": {"reaction": "Pt(CH3)2(CO)2(g) + 5/6 O2(g) → Pt(s) + 2/3 CO2(g) + 2 CO(g) + 4/3 CH4(g) + 1/3 H2O(g)", "electronic energy, and free energy at 200, 300 and 400 °C with each gas at 1 bar, in eV": {"rev-vdW-DF2": [-3.5, -5.02, -5.31, -5.6], "r²SCAN+rVV10": [-3.45, -4.97, -5.26, -5.55], "optB88-vdW": [-3.53, -5.05, -5.34, -5.63], "RPBE": [-3.29, -4.8, -5.1, -5.38]}, "agreement": "The functionals agree on the sign at 300 °C, where they differ by up to 0.24 eV, or 5% of its mean size.", "by_other_methods": {"about": "Enthalpy at 298 K, partly from measurement. The gases and the solid's free atoms are in each method, in Gaussians, with rev-vdW-DF2's vibrations. The atoms condense by their elements' measured enthalpies of sublimation (CRC Handbook, 2000), and a compound forms from its elements in rev-vdW-DF2. It has no spin–orbit coupling, whose lowering of a heavy atom would put deposition further downhill. No rate or simulation uses it. Against the tabulated enthalpies of 12 reductions of gaseous halides and oxides by H₂, the mean absolute error was 0.46 eV (20% of the mean size) in ωB97M-V, 0.55 (23%) in ωB97M(2) and 0.35 (15%) in CCSD(T). So ωB97M-V missed our pass mark (0.5 eV and 15%). On the 26 reactions by which the slabs' methods were checked, the mean absolute error was 0.72 eV (21% of the mean size) in ωB97M-V, 0.85 (25%) in ωB97M(2) and 0.32 (9.4%) in CCSD(T). On the 3 that burn ligands, the mean absolute error was 1.68 eV (2.7% of the mean size) in ωB97M-V, 1.68 (2.7%) in ωB97M(2) and 0.32 (2.1%) in CCSD(T) (on the 1 that gave a value). No scored case had Rh or Ir.", "enthalpy_at_25_°C_eV": {"CCSD(T)": -4.44, "ωB97M-V": -4.74, "ωB97M(2)": -4.27}}}, "doses": [{"dose": "Pt(CH3)2(CO)2", "sum": "Pt(CH3)2(CO)2(g) → Pt(s) + 2 CO(g) + 4/3 CH4(g) + 1/3 CH2C*", "steps": [{"step": "Pt(CH3)2(CO)2(g) → Pt(CH3)2(CO)2*", "rev-vdW-DF2": [-2.74, 0.0, 3.7, 3.6, 3.6], "r²SCAN+rVV10": [-3.23, 0.0, 3.7, 3.6, 3.6], "optB88-vdW": [-2.74, 0.0, 3.7, 3.6, 3.6], "RPBE": [-1.11, 0.0, 3.7, 3.6, 3.6]}, {"step": "Pt(CH3)2(CO)2* → Pt(CH3)2(CO)* + CO*", "rev-vdW-DF2": [-0.3, 0.1, 12.1, 12.3, 12.5], "r²SCAN+rVV10": [-0.38, 0.07, 12.5, 12.7, 12.7], "optB88-vdW": [-0.23, 0.11, 12.0, 12.2, 12.4], "RPBE": [-0.32, 0.09, 12.3, 12.5, 12.6], "bonds_at_the_saddle": "Pt–C 2.56 Å", "log10_prefactor": 13.2}, {"step": "Pt(CH3)2(CO)* → Pt(CH3)2* + CO*", "rev-vdW-DF2": [-0.24, 0.25, 9.9, 10.4, 10.7], "r²SCAN+rVV10": [-0.27, 0.19, 10.6, 11.0, 11.2], "optB88-vdW": [-0.21, 0.23, 10.1, 10.5, 10.9], "RPBE": [-0.26, 0.27, 9.7, 10.2, 10.6], "bonds_at_the_saddle": "Pt–C 2.80 Å", "log10_prefactor": 12.6}, {"step": "Pt(CH3)2* → Pt(CH3)* + CH3*", "note": "Its lowest proposed path had no saddle. Any further barrier is the height of a pose on that path over the lowest one.", "rev-vdW-DF2": [-0.04, 0.41, 8.5, 9.1, 9.6], "r²SCAN+rVV10": [-0.14, 0.34, 9.2, 9.8, 10.2], "optB88-vdW": [-0.01, 0.45, 8.0, 8.8, 9.3], "RPBE": [0.06, 0.61, 6.4, 7.4, 8.2], "log10_prefactor": 12.8}, {"step": "CO* → CO(g)", "times": "2", "rev-vdW-DF2": [1.92, 1.92, -3.7, -0.2, 2.2], "r²SCAN+rVV10": [2.15, 2.15, -6.1, -2.2, 0.5], "optB88-vdW": [1.82, 1.82, -2.6, 0.7, 2.9], "RPBE": [1.41, 1.41, 1.8, 4.3, 6.0], "log10_prefactor": 16.7}, {"step": "CH3* → CH2* + H*", "times": "2/3", "rev-vdW-DF2": [0.09, 0.7, 5.6, 6.7, 7.5], "r²SCAN+rVV10": [-0.02, 0.63, 6.4, 7.3, 8.0], "optB88-vdW": [0.22, 0.83, 4.2, 5.6, 6.5], "RPBE": [0.28, 0.88, 3.7, 5.2, 6.2], "bonds_at_the_saddle": "C–H 1.54 Å", "log10_prefactor": 12.9}, {"step": "CH2* → CH* + H*", "times": "2/3", "rev-vdW-DF2": [-0.62, 0.18, 12.1, 12.3, 12.4], "r²SCAN+rVV10": [-0.77, 0.08, 13.0, 13.1, 13.1], "optB88-vdW": [-0.5, 0.28, 11.0, 11.3, 11.6], "RPBE": [-0.52, 0.27, 11.2, 11.5, 11.7], "bonds_at_the_saddle": "C–H 1.35 Å", "log10_prefactor": 13.9}, {"step": "2 CH* → C2H2*", "times": "1/3", "note": "Its lowest proposed path had no saddle. Any further barrier is the height of a pose on that path over the lowest one.", "rev-vdW-DF2": [0.65, 1.58, -3.9, -0.9, 1.2], "r²SCAN+rVV10": [0.79, 1.68, -5.0, -1.8, 0.4], "optB88-vdW": [0.61, 1.58, -3.9, -0.9, 1.2], "RPBE": [0.66, 1.61, -4.2, -1.2, 0.9], "log10_prefactor": 13.0}, {"step": "Pt(CH3)* + H* → Pt* + CH4*", "note": "Its top is the highest of several saddles.", "rev-vdW-DF2": [0.35, 0.47, 7.8, 8.8, 9.5], "r²SCAN+rVV10": [0.49, 0.62, 6.2, 7.5, 8.4], "optB88-vdW": [0.21, 0.42, 8.3, 9.2, 9.9], "RPBE": [0.16, 0.35, 9.1, 9.8, 10.4], "bonds_at_the_saddle": "Pt–C 2.13 Å, C–H 1.56 Å", "log10_prefactor": 12.9}, {"step": "Pt* → Pt(s)", "reaction_energy_eV": {"rev-vdW-DF2": -1.16, "r²SCAN+rVV10": -1.13, "optB88-vdW": -1.11, "RPBE": -1.03}}, {"step": "C2H2* + H* → CH2CH*", "times": "1/3", "rev-vdW-DF2": [0.02, 0.79, 4.2, 5.7, 6.8], "r²SCAN+rVV10": [0.15, 0.85, 3.6, 5.2, 6.4], "optB88-vdW": [-0.09, 0.79, 4.2, 5.7, 6.8], "RPBE": [-0.11, 0.78, 4.3, 5.8, 6.9], "bonds_at_the_saddle": "C–H 1.45 Å", "log10_prefactor": 12.7}, {"step": "CH2CH* → CH2C* + H*", "times": "1/3", "rev-vdW-DF2": [-0.24, 0.48, 9.0, 9.7, 10.3], "r²SCAN+rVV10": [-0.42, 0.36, 10.3, 10.8, 11.2], "optB88-vdW": [-0.13, 0.6, 7.8, 8.7, 9.4], "RPBE": [-0.14, 0.59, 7.9, 8.8, 9.5], "bonds_at_the_saddle": "C–H 1.41 Å", "log10_prefactor": 14.0}, {"step": "CH3* + H* → CH4*", "times": "1/3", "rev-vdW-DF2": [0.12, 0.78, 4.8, 6.3, 7.3], "r²SCAN+rVV10": [0.29, 0.86, 3.9, 5.6, 6.8], "optB88-vdW": [0.03, 0.81, 4.5, 6.1, 7.2], "RPBE": [-0.21, 0.77, 4.9, 6.4, 7.5], "bonds_at_the_saddle": "C–H 1.48 Å", "log10_prefactor": 13.2}, {"step": "CH4* → CH4(g)", "times": "4/3", "rev-vdW-DF2": [0.15, 0.15, 11.4, 11.5, 11.6], "r²SCAN+rVV10": [0.21, 0.21, 10.8, 11.0, 11.1], "optB88-vdW": [0.19, 0.19, 11.0, 11.1, 11.2], "RPBE": [-0.11, 0.0, 13.0, 13.1, 13.1], "log10_prefactor": 12.9}]}, {"dose": "O2", "sum": "5/6 O2(g) + 1/3 CH2C* → 2/3 CO2(g) + 1/3 H2O(g)", "steps": [{"step": "O2(g) → O2*", "times": "5/6", "rev-vdW-DF2": [-0.86, 0.0, 5.2, 5.1, 5.1], "r²SCAN+rVV10": [-0.94, 0.0, 5.2, 5.1, 5.1], "optB88-vdW": [-0.85, 0.0, 5.2, 5.1, 5.1], "RPBE": [-0.02, 0.0, 1.0, 1.2, 1.3]}, {"step": "O2* → 2 O*", "times": "5/6", "rev-vdW-DF2": [-1.83, 0.33, 9.8, 10.4, 10.8], "r²SCAN+rVV10": [-2.08, 0.36, 9.6, 10.2, 10.7], "optB88-vdW": [-1.83, 0.32, 9.9, 10.5, 10.9], "RPBE": [-1.62, 0.35, 9.6, 10.3, 10.7], "bonds_at_the_saddle": "O–O 2.05 Å", "log10_prefactor": 13.4}, {"step": "CH2C* + O* → CHC* + OH*", "times": "1/3", "rev-vdW-DF2": [0.9, 1.47, -0.9, 1.6, 3.3], "r²SCAN+rVV10": [0.91, 1.62, -2.6, 0.2, 2.2], "optB88-vdW": [0.96, 1.5, -1.2, 1.3, 3.1], "RPBE": [0.93, 1.48, -1.0, 1.5, 3.3], "bonds_at_the_saddle": "C–H 1.41 Å, H–O 1.21 Å", "log10_prefactor": 14.5}, {"step": "CHC* + O* → CHCO*", "times": "1/3", "rev-vdW-DF2": [-1.59, 1.23, -0.4, 1.9, 3.5], "r²SCAN+rVV10": [-1.31, 1.42, -2.4, 0.3, 2.1], "optB88-vdW": [-1.7, 1.2, -0.1, 2.2, 3.8], "RPBE": [-2.02, 1.18, 0.2, 2.4, 3.9], "bonds_at_the_saddle": "C–O 2.05 Å", "log10_prefactor": 12.8}, {"step": "CHCO* → CO* + CH*", "times": "1/3", "rev-vdW-DF2": [-1.0, 0.75, 6.0, 7.4, 8.3], "r²SCAN+rVV10": [-1.16, 0.69, 6.7, 7.9, 8.8], "optB88-vdW": [-0.95, 0.79, 5.6, 7.0, 8.0], "RPBE": [-0.95, 0.76, 5.9, 7.3, 8.2], "bonds_at_the_saddle": "C–C 1.87 Å", "log10_prefactor": 13.9}, {"step": "CH* → C* + H*", "times": "1/3", "rev-vdW-DF2": [0.46, 1.2, 1.6, 3.6, 5.1], "r²SCAN+rVV10": [0.29, 1.1, 2.6, 4.5, 5.8], "optB88-vdW": [0.55, 1.3, 0.5, 2.8, 4.4], "RPBE": [0.61, 1.36, -0.1, 2.2, 3.9], "bonds_at_the_saddle": "C–H 1.54 Å", "log10_prefactor": 14.2}, {"step": "OH* + C* → COH*", "times": "1/3", "rev-vdW-DF2": [-1.29, 0.71, 5.7, 7.0, 7.9], "r²SCAN+rVV10": [-1.1, 0.84, 4.3, 5.8, 6.9], "optB88-vdW": [-1.31, 0.71, 5.7, 7.0, 8.0], "RPBE": [-1.55, 0.61, 6.8, 7.9, 8.7], "bonds_at_the_saddle": "C–O 2.21 Å", "log10_prefactor": 13.3}, {"step": "COH* → CO* + H*", "times": "1/3", "rev-vdW-DF2": [-0.48, 0.95, 4.2, 5.7, 6.8], "r²SCAN+rVV10": [-0.52, 1.0, 3.7, 5.3, 6.4], "optB88-vdW": [-0.47, 0.98, 3.9, 5.5, 6.6], "RPBE": [-0.48, 1.01, 3.6, 5.2, 6.4], "bonds_at_the_saddle": "O–H 1.31 Å", "log10_prefactor": 14.1}, {"step": "CO* + O* → CO2*", "times": "2/3", "rev-vdW-DF2": [-0.09, 1.02, 2.1, 4.0, 5.4], "r²SCAN+rVV10": [0.17, 1.14, 0.8, 3.0, 4.5], "optB88-vdW": [-0.21, 0.98, 2.5, 4.4, 5.7], "RPBE": [-0.72, 0.95, 2.9, 4.7, 6.0], "bonds_at_the_saddle": "O–C 1.96 Å", "log10_prefactor": 13.0}, {"step": "CO2* → CO2(g)", "times": "2/3", "rev-vdW-DF2": [0.17, 0.17, 12.3, 12.5, 12.6], "r²SCAN+rVV10": [0.26, 0.26, 11.4, 11.7, 11.9], "optB88-vdW": [0.23, 0.23, 11.7, 12.0, 12.2], "RPBE": [-0.1, 0.0, 13.0, 13.1, 13.1], "log10_prefactor": 14.0}, {"step": "2 OH* → H2O* + O*", "times": "1/3", "rev-vdW-DF2": [-0.62, 0.0, 13.0, 13.1, 13.1], "r²SCAN+rVV10": [-0.6, 0.0, 13.0, 13.1, 13.1], "optB88-vdW": [-0.62, 0.0, 13.0, 13.1, 13.1], "RPBE": [-0.71, 0.0, 13.0, 13.1, 13.1], "bonds_at_the_saddle": "O–H 1.18 Å, H–O 1.24 Å", "log10_prefactor": 13.1}, {"step": "H2O* → H2O(g)", "times": "1/3", "rev-vdW-DF2": [0.4, 0.4, 11.0, 11.5, 11.9], "r²SCAN+rVV10": [0.54, 0.54, 9.5, 10.3, 10.8], "optB88-vdW": [0.41, 0.41, 10.9, 11.5, 11.8], "RPBE": [-0.01, 0.0, 13.0, 13.1, 13.1], "log10_prefactor": 15.1}, {"step": "H* + O* → OH*", "times": "2/3", "rev-vdW-DF2": [0.03, 1.01, 2.4, 4.3, 5.7], "r²SCAN+rVV10": [0.15, 1.2, 0.3, 2.6, 4.2], "optB88-vdW": [-0.04, 0.97, 2.8, 4.7, 6.0], "RPBE": [-0.11, 0.94, 3.2, 5.0, 6.2], "bonds_at_the_saddle": "O–H 1.64 Å", "log10_prefactor": 13.2}]}]}, "competing_reactions": {"fastest_steps_of_each_reactant_and_ligand": {"Pt(CH3)2(CO)2*": [{"step": "Pt(CH3)2(CO)2* → Pt(CH3)2(CO)* + CO*", "values": "as above"}, {"step": "Pt(CH3)2(CO)2* → Pt(CH3)(CO)2* + CH3*", "rev-vdW-DF2": [-0.27, 0.73, 5.4, 6.6, 7.5], "r²SCAN+rVV10": [-0.44, 0.62, 6.5, 7.6, 8.3], "optB88-vdW": [-0.19, 0.81, 4.5, 5.9, 6.9], "RPBE": [-0.17, 0.99, 2.6, 4.4, 5.6], "bonds_at_the_saddle": "Pt–C 2.30 Å", "log10_prefactor": 13.1}, {"step": "Pt(CH3)2(CO)2* + H* → Pt(CH3)(CO)2* + CH4*", "rev-vdW-DF2": [-0.14, 0.83, 4.7, 6.3, 7.4], "r²SCAN+rVV10": [-0.14, 0.89, 4.0, 5.7, 6.9], "optB88-vdW": [-0.16, 0.85, 4.4, 6.0, 7.2], "RPBE": [-0.38, 0.86, 4.4, 6.0, 7.1], "bonds_at_the_saddle": "Pt–C 2.30 Å, C–H 1.54 Å", "log10_prefactor": 13.6}, {"step": "Pt(CH3)2(CO)2* → Pt(CH3)2(CO)2(g)", "rev-vdW-DF2": [2.74, 2.74, -10.2, -5.3, -1.9], "r²SCAN+rVV10": [3.23, 3.23, -15.4, -9.6, -5.5], "optB88-vdW": [2.74, 2.74, -10.3, -5.3, -1.9], "RPBE": [1.11, 1.11, 7.2, 9.0, 10.3], "log10_prefactor": 18.8}], "O2*": [{"step": "O2* → 2 O*", "values": "as above"}, {"step": "O2* → O2(g)", "rev-vdW-DF2": [0.86, 0.86, 8.1, 9.6, 10.6], "r²SCAN+rVV10": [0.94, 0.94, 7.3, 8.9, 10.1], "optB88-vdW": [0.85, 0.85, 8.3, 9.8, 10.8], "RPBE": [0.02, 0.02, 13.0, 13.1, 13.1], "log10_prefactor": 17.2}], "CH3OH*": [{"step": "CH3OH* → CH3OH(g)", "rev-vdW-DF2": [0.57, 0.57, 10.5, 11.4, 11.9], "r²SCAN+rVV10": [0.74, 0.74, 8.7, 9.9, 10.7], "optB88-vdW": [0.61, 0.61, 10.1, 11.1, 11.7], "RPBE": [-0.06, 0.0, 13.0, 13.1, 13.1], "log10_prefactor": 16.4}, {"step": "CH3OH* → CH2OH* + H*", "rev-vdW-DF2": [-0.27, 0.64, 7.4, 8.4, 9.0], "r²SCAN+rVV10": [-0.37, 0.63, 7.5, 8.4, 9.1], "optB88-vdW": [-0.17, 0.73, 6.4, 7.5, 8.3], "RPBE": [-0.14, 0.71, 6.6, 7.7, 8.4], "bonds_at_the_saddle": "C–H 1.53 Å", "log10_prefactor": 13.9}, {"step": "CH3OH* → CH3O* + H*", "rev-vdW-DF2": [0.49, 0.8, 5.3, 6.4, 7.3], "r²SCAN+rVV10": [0.28, 0.82, 5.1, 6.3, 7.2], "optB88-vdW": [0.59, 0.83, 4.9, 6.2, 7.0], "RPBE": [0.85, 0.94, 3.8, 5.3, 6.3], "bonds_at_the_saddle": "O–H 1.64 Å", "log10_prefactor": 13.5}], "CH3*": [{"step": "CH3* → CH2* + H*", "values": "as above"}, {"step": "CH3* + O* → CH2* + OH*", "rev-vdW-DF2": [0.12, 1.46, -2.0, 0.5, 2.2], "r²SCAN+rVV10": [0.13, 1.6, -3.4, -0.7, 1.2], "optB88-vdW": [0.19, 1.54, -2.8, -0.2, 1.6], "RPBE": [0.17, 1.55, -2.8, -0.2, 1.6], "bonds_at_the_saddle": "C–H 1.36 Å, H–O 1.22 Å", "log10_prefactor": 13.3}, {"step": "CH3* → CH3(g)", "rev-vdW-DF2": [2.28, 2.28, -7.2, -3.2, -0.5], "r²SCAN+rVV10": [2.24, 2.24, -6.8, -2.9, -0.2], "optB88-vdW": [2.25, 2.25, -6.9, -3.0, -0.3], "RPBE": [1.75, 1.75, -1.6, 1.4, 3.5], "log10_prefactor": 16.8}], "CO*": [{"step": "CO* → CO(g)", "values": "as above"}, {"step": "CO* → C* + O*", "rev-vdW-DF2": [1.74, 3.55, -25.0, -18.5, -13.9], "r²SCAN+rVV10": [1.47, 3.54, -24.9, -18.4, -13.8], "optB88-vdW": [1.81, 3.63, -25.8, -19.2, -14.5], "RPBE": [2.13, 3.86, -28.3, -21.2, -16.2], "bonds_at_the_saddle": "C–O 1.90 Å", "log10_prefactor": 12.7}]}, "the_precursor_alone": {"about": "One dose and purge of the precursor on the clean face at 400 °C, in rev-vdW-DF2's simulation.", "gases_given_off_less_taken_up_per_nm2": {"CO(g)": 50000, "H2(g)": 35000, "C2H2(g)": 20000, "CH4(g)": 10000, "CH3(g)": 37, "C2H4(g)": 13}, "left_on_each_nm2": {"C*": 3.7, "C2*": 0.81, "CHC*": 0.075}, "one_of_its_routes": "Pt(CH3)2(CO)2(g) → Pt(s) + 1/2 C2H2(g) + 2 CO(g) + 1/2 H2(g) + CH4(g)", "steps": [{"step": "Pt(CH3)2(CO)2(g) → Pt(CH3)2(CO)2*", "values": "as above"}, {"step": "Pt(CH3)2(CO)2* → Pt(CH3)2(CO)* + CO*", "values": "as above"}, {"step": "Pt(CH3)2(CO)* → Pt(CH3)2* + CO*", "values": "as above"}, {"step": "Pt(CH3)2* → Pt(CH3)* + CH3*", "values": "as above"}, {"step": "CO* → CO(g)", "times": "2", "values": "as above"}, {"step": "CH3* → CH2* + H*", "values": "as above"}, {"step": "CH2* → CH* + H*", "values": "as above"}, {"step": "Pt(CH3)* + H* → Pt* + CH4*", "values": "as above"}, {"step": "CH4* → CH4(g)", "values": "as above"}, {"step": "2 CH* → C2H2*", "times": "1/2", "values": "as above"}, {"step": "C2H2* → C2H2(g)", "times": "1/2", "rev-vdW-DF2": [2.7, 2.7, -10.9, -6.0, -2.6], "r²SCAN+rVV10": [3.07, 3.07, -14.9, -9.3, -5.4], "optB88-vdW": [2.54, 2.54, -9.2, -4.6, -1.4], "RPBE": [1.91, 1.91, -2.5, 0.9, 3.3], "log10_prefactor": 17.7}, {"step": "2 H* → H2*, with no saddle by assumption", "times": "1/2", "note": "Many starts of H2* fell apart as they relaxed on the learned potential PET-MAD, so the simulation lets it split and rejoin with no saddle, beside any path that has one. DFT didn't test that.", "reaction_energy_eV": {"rev-vdW-DF2": 0.86, "r²SCAN+rVV10": 1.13, "optB88-vdW": 0.69, "RPBE": 0.65}}, {"step": "H2* → H2(g)", "times": "1/2", "rev-vdW-DF2": [0.06, 0.06, 11.6, 11.6, 11.5], "r²SCAN+rVV10": [0.08, 0.08, 11.4, 11.4, 11.3], "optB88-vdW": [0.07, 0.07, 11.5, 11.5, 11.4], "RPBE": [-0.04, 0.0, 12.7, 12.4, 12.3], "log10_prefactor": 12.1}, {"step": "Pt* → Pt(s)", "values": "as above"}]}, "by_thermodynamics": {"about": "Each reactant's most favourable overall reaction by itself or with the film, whatever its rate, among the calculated solids and this network's gases, by rev-vdW-DF2's free energy at 300 °C.", "Pt(CH3)2(CO)2": {"reaction": "Pt(CH3)2(CO)2(g) → Pt(s) + 3/2 C(s) + CO2(g) + 3/2 CH4(g)", "electronic energy, and free energy at 200, 300 and 400 °C with each gas at 1 bar, in eV": {"rev-vdW-DF2": [-2.82, -3.36, -3.47, -3.57], "r²SCAN+rVV10": [-2.94, -3.48, -3.59, -3.69], "optB88-vdW": [-2.75, -3.29, -3.4, -3.5], "RPBE": [-2.19, -2.73, -2.84, -2.94]}, "agreement": "The functionals agree on the sign at 300 °C, where they differ by up to 0.75 eV, or 23% of its mean size."}, "O2": {"reaction": "3/2 Pt(s) + O2(g) → 1/2 Pt3O4(s)", "electronic energy, and free energy at 200, 300 and 400 °C with each gas at 1 bar, in eV": {"rev-vdW-DF2": [-1.89, -0.94, -0.76, -0.57], "r²SCAN+rVV10": [-2.03, -1.09, -0.9, -0.72], "optB88-vdW": [-2.13, -1.19, -1.0, -0.82], "RPBE": [-1.02, -0.08, 0.11, 0.29]}, "agreement": "The functionals disagree on the sign at 300 °C, where they differ by up to 1.11 eV, or 160% of its mean size."}, "CH3OH": {"reaction": "CH3OH(g) → 1/4 CO2(g) + 3/4 CH4(g) + 1/2 H2O(g)", "electronic energy, and free energy at 200, 300 and 400 °C with each gas at 1 bar, in eV": {"rev-vdW-DF2": [-0.68, -0.99, -1.04, -1.09], "r²SCAN+rVV10": [-0.7, -1.01, -1.06, -1.11], "optB88-vdW": [-0.68, -0.99, -1.04, -1.1], "RPBE": [-0.78, -1.09, -1.15, -1.2]}, "agreement": "The functionals agree on the sign at 300 °C, where they differ by up to 0.11 eV, or 10% of its mean size."}}, "decomposition_in_the_gas": {"method": "Single points in Gaussian bases in our DFT code, on PBE0-D3(BJ) structures, for the single steps that a search with the learned potential OrbMol-v2 found likeliest. Saddles have transition-state theory's rates, and bonds that break without one a ceiling, from rejoining at every collision. The rates are for 10 Pa of the vapour in 100 Pa of N2, and are forward ones alone, so less is lost where the products rejoin. Surfaces, chains and routes of several steps aren't counted, and can be far faster. Against 5 measured rates of silanes' and aluminium alkyls' eliminations at high pressure, the rates were off by a mean factor of 18.1 in ωB97M-V, 19.8 in PBE0-D3(BJ) and 86.0 in r²SCAN-D4. As free-energy barriers, in ωB97M-V, 8 differences between them of over 0.2 eV (0.68 on average) were 29% off, and 100% had the right sign. So ωB97M-V missed our pass mark (tenfold, with differences under 50% off and 85% right in sign). No transition metal's rate was checked, nor the slowing at low pressure. These rates aren't in the simulation.", "Pt(CH3)2(CO)2": {"fastest_at_400_°C": "Pt(CH3)2(CO)2 → Pt(CH3)2(CO) + CO", "log10 of a ceiling on the calculated channels' forward rate per second at 200, 300 and 400 °C": {"ωB97M-V": [2.3, 4.1, 5.1], "PBE0-D3(BJ)": [1.0, 3.3, 4.6], "r²SCAN-D4": [0.5, 3.0, 4.4], "ωB97M(2)": [1.6, 3.6, 4.8], "CCSD(T)": [2.5, 4.2, 5.2]}}, "O2": {"fastest_at_400_°C": "O2 → 2 O", "log10 of a ceiling on the calculated channels' forward rate per second at 200, 300 and 400 °C": {"ωB97M-V": [-48.3, -38.7, -32.0], "PBE0-D3(BJ)": [-49.1, -39.4, -32.5], "r²SCAN-D4": [-51.4, -41.2, -34.1], "ωB97M(2)": [-47.9, -38.4, -31.7], "CCSD(T)": [-45.8, -36.6, -30.2]}}, "CH3OH": {"fastest_at_400_°C": "CH3OH → CH3 + OH", "log10 of a ceiling on the calculated channels' forward rate per second at 200, 300 and 400 °C": {"ωB97M-V": [-27.2, -20.1, -15.0], "PBE0-D3(BJ)": [-26.3, -19.3, -14.4], "r²SCAN-D4": [-24.5, -17.9, -13.2], "ωB97M(2)": [-27.5, -20.3, -15.2], "CCSD(T)": [-26.8, -19.7, -14.8]}}}}, "simulated_growth": {"about": "Simulated every 25 °C. Growth is the metal's atoms a nm² in the last cycle, and counts from 0.15. It's unlimited, as in chemical vapour deposition, if it's over 30 or if a dose of the precursor by itself still deposits over a quarter as much after 200 to 1,900 s of it, on the shared steps, which lack any traps or routes that this cycle's add. That deposit may then still be changing, by tenfold or more. What one reactant deposits otherwise is named at about that share, and etching is a net loss of the metal. Such rates assume an endless supply of gas. Self-limited growth needn't be saturated, since the cycle may clear the residues that stop a reactant by itself. A window is where growth is self-limited, the metal's share of the deposit is within 9 at.% of the film's, the precursor doesn't go on depositing with its residues, and no foreign solid is named. One is named only if it's favoured at the end of every dose (in unlimited growth, of the precursor's), among the elements and the incomplete set of compounds, nearly all binary, that were calculated. The face also has to hold over one atom a nm² of each of its foreign elements, even if only in whole ligands, so a solid may be favoured within a window too. Of several, the one that gains most for each of its atoms is named, though another may be more stable. Wherever growth passed those tests as self-limited, up to five cycles were also run with the precursor's dose 100 times as long, and likewise with that of any co-reactant with Al or Zn. The precursor's part of a deposit is its metal, and that co-reactant's is all the rest. Unless that part was then under 4.5 atoms a nm², or under 7.5 times the usual growth, whole runs followed with the dose 10 and 100 times as long, and one that swings gives its mean. A rise from one length to the next is steep if each usual dose's length adds over 0.15 atoms a nm², and over a quarter of the usual growth. Growth doesn't count as self-limited where that part passes 45 atoms a nm² (80 for the precursor on a metal, with a co-reactant of Si or B, or with one of Al or Zn where the precursor alone deposits under 0.15) with or after a steep rise, even if it then levels off. Where the hundredfold dose gave under 45, but over 13.5 and over 22.5 times the usual growth, a dose 1,000 times as long was run too, which counts only if its own rise is steep. All those runs start from the clean face, which a longer dose can poison sooner, so a rise can be missed. The amounts are given up to 400 °C, and not for the further runs. All four functionals put every checked deposition from a halide, a carbonyl or RuO4 too far uphill, by about half of its enthalpy's mean size, so a lack of growth, or etching, may be false even where they agree.", "doubt": "The precursor's carbon has no sink in the model's main runs, so any that stays shuts the face, and limits the growth by assumption. A lack of deposition by the precursor alone, or a window's upper end, is therefore no sign that it's stable. In the other limit, if its carbon can also become graphite with no barrier, which may be too easy, the precursor alone first goes on depositing at 125 °C in rev-vdW-DF2. Only bare C atoms and chains become graphite, so any other fragments can jam the face, and delay that by over 100 K. PtO2 leaves as fast as its vapour pressure in the model allows at 450 to 500 °C in optB88-vdW. That rate is an upper bound, and the pressure can be several powers of ten off, so any etching, onset or end of growth there is unsure. Growth counts as self-limited at 175 to 200 °C in RPBE, though it's unlimited at a lower temperature. Only thresholds tell the two apart, so it may still rise in step with the dose.", "rev-vdW-DF2": {"outcomes": {"50 to 100 °C": "no growth of Pt, with solid C favoured", "125 to 150 °C": "self-limited growth, with solid C favoured", "175 to 650 °C": "unlimited growth, with solid C favoured"}, "°C": [100, 150, 200, 250, 300, 350, 400], "Pt in a cycle": [0.0083, 16, 50, 400, 2500], "Pt from the precursor alone, with no sink for its carbon": [0.071, 1.4, 34, 380, 2500], "Pt from the precursor alone, if its residues can form solids, and its carbon graphite, with no barrier": [0.071, 1.4, 38, 430, 3200, 17000, 66000], "atoms a nm² in a cycle with longer doses of Pt(CH3)2(CO)2": {"150 °C": {"times as long": [1, 10, 100], "Pt": [16, 32, 200]}}, "earlier_cycles_that_did_grow_where_the_last_doesn't,_if_ten_or_more": {"100 °C": 15}, "C left in broken ligands by its first dose": [10, 11, 11, 11, 9.7], "at_100_°C_where_the_cycles_give_no_growth": {"left_on_each_nm2": {"O*": 6.5, "CHCHO*": 4.2, "CHCO*": 1.8}, "most_limiting_step": "CHCHO* → HCO* + CH*, in the dose and purge of CH3OH. Its barrier on the bare face is 0.82 eV. Made ten times faster both ways, it raises the growth a few cycles later from 0.0082 to 0.94, the most of 19 tried that pile up no residue. Over the last 20 of 200 more cycles the mean growth is 1.1 with that haste, and 0.0072 without."}}, "r²SCAN+rVV10": {"outcomes": {"50 to 100 °C": "no growth of Pt, with solid C favoured", "125 to 175 °C": "unlimited growth, with solid C favoured", "200 °C": "growth, with solid C favoured; the deposit rises steeply with a longer dose of Pt(CH3)2(CO)2, to several layers", "225 to 650 °C": "unlimited growth, with solid C favoured"}, "°C": [100, 150, 200, 250, 300, 350, 400], "Pt in a cycle": [0.015, 4.9, 24, 140, 870, 2000], "Pt from the precursor alone, with no sink for its carbon": [0.077, 1.4, 6.0, 92, 670, 1900], "Pt from the precursor alone, if its residues can form solids, and its carbon graphite, with no barrier": [0.078, 1.5, 17, 190, 1600, 10000, 52000], "atoms a nm² in a cycle with longer doses of Pt(CH3)2(CO)2": {"200 °C": {"times as long": [1, 10, 100], "Pt": [24, 140, 1200]}}, "still_changing_in_the_last_cycle": "50 and 100 to 125 °C", "earlier_cycles_that_did_grow_where_the_last_doesn't,_if_ten_or_more": {"50 °C": 10, "75 °C": 14, "100 °C": 19}, "C left in broken ligands by its first dose": [7.0, 12, 11, 11, 12, 10, 9.3], "at_100_°C_where_the_cycles_give_no_growth": {"left_on_each_nm2": {"O*": 6.7, "CHCHO*": 4.1, "CHCO*": 1.6, "CCO*": 0.23}, "most_limiting_step": "C2H2* → C2H2(g), in the dose and purge of O2. Its barrier on the bare face is 3.07 eV. Made ten times faster both ways, it raises the growth a few cycles later from 0.012 to 0.019, the most of 1 tried that pile up no residue. Over the last 20 of 200 more cycles the mean growth is 0.0087 with that haste, and 0.0047 without."}}, "optB88-vdW": {"outcomes": {"50 to 100 °C": "no growth of Pt, with solid C favoured", "125 °C": "self-limited growth, with solid C favoured", "150 to 650 °C": "unlimited growth, with solid C favoured"}, "°C": [100, 150, 200, 250, 300, 350, 400], "Pt in a cycle": [0, 64, 170, 1000, 5900, 22000], "Pt from the precursor alone, with no sink for its carbon": [0.12, 3.1, 85, 940, 5900, 22000], "Pt from the precursor alone, if its residues can form solids, and its carbon graphite, with no barrier": [0.12, 3.2, 92, 1000, 6800, 32000, 90000], "atoms a nm² in a cycle with longer doses of Pt(CH3)2(CO)2": {"125 °C": {"times as long": [1, 10, 100], "Pt": [22, 63, 170]}}, "C left in broken ligands by its first dose": [11, 11, 11, 11, 9.9, 6.0], "at_100_°C_where_the_cycles_give_no_growth": {"left_on_each_nm2": {"O*": 5.7, "PtO2*": 0.49, "CHCO*": 0.47}, "most_limiting_step": "CH* + O* → HCO*, in the dose and purge of O2. Its barrier on the bare face is 1.69 eV. Made ten times faster both ways, it raises the growth a few cycles later from 0.0021 to 0.026, the most of 21 tried that pile up no residue. Over the last 20 of 200 more cycles the mean growth is 0.35 with that haste, and 0.0021 without."}}, "RPBE": {"outcomes": {"50 to 75 °C": "no growth of Pt, with solid C favoured", "100 to 150 °C": "unlimited growth, with solid C favoured", "175 to 200 °C": "self-limited growth, with solid C favoured", "225 to 650 °C": "unlimited growth, with solid C favoured"}, "°C": [100, 150, 200, 250, 300, 350, 400], "Pt in a cycle": [0.22, 1.0, 14, 80, 100, 380, 1100], "Pt from the precursor alone, with no sink for its carbon": [0.14, 0.5, 1.5, 34, 100, 380, 1100], "Pt from the precursor alone, if its residues can form solids, and its carbon graphite, with no barrier": [0.14, 1.8, 22, 180, 840, 4500, 22000], "atoms a nm² in a cycle with longer doses of Pt(CH3)2(CO)2": {"175 °C": {"times as long": [1, 10, 100], "Pt": [2.6, 9.2, 26]}}, "still_changing_in_the_last_cycle": "125 to 150 °C", "C left in broken ligands by its first dose": [4.7, 4.4, 3.9, 6.0, 3.0, 3.1, 3.2], "at_75_°C_where_the_cycles_give_no_growth": {"left_on_each_nm2": {"CH*": 4.7, "O*": 1.7}, "most_limiting_step": "2 CH* → C2H2*, in the dose and purge of Pt(CH3)2(CO)2. Its barrier on the bare face is 1.61 eV. Made ten times faster both ways, it raises the growth a few cycles later from 0.064 to 0.18, the most of 13 tried that pile up no residue. Over the last 20 of 200 more cycles the mean growth is 0.19 with that haste, and 0.064 without."}}, "rev-vdW-DF2, if every adsorbate crowds every other": {"50 °C": "no growth of Pt, with solid C favoured", "75 °C": "unlimited growth, with solid C favoured", "100 to 150 °C": "self-limited growth, with solid C favoured", "175 °C": "growth, with solid C favoured; the deposit rises steeply with a longer dose of Pt(CH3)2(CO)2, to several layers", "200 to 650 °C": "unlimited growth, with solid C favoured"}}, "one_simulated_cycle": {"about": "Cycle 100 of rev-vdW-DF2's simulation at 150 °C, on each nm². Only the largest amounts are given.", "doses": [{"dose": "Pt(CH3)2(CO)2", "gases_given_off_less_taken_up": {"CO(g)": 34, "CH4(g)": 16, "Pt(CH3)2(CO)2(g)": -16, "H2(g)": 7.5, "C2H2(g)": 3.4}, "left_after_its_purge": {"CH2C*": 5.2, "CCO*": 0.27}}, {"dose": "O2", "gases_given_off_less_taken_up": {"O2(g)": -13, "CO2(g)": 7.7, "H2O(g)": 4.5, "CH2CO(g)": 0.52}, "left_after_its_purge": {"O*": 4.9, "C*": 1.8, "CH*": 0.54}}, {"dose": "CH3OH", "gases_given_off_less_taken_up": {"H2(g)": 21, "CH3OH(g)": -11, "CO(g)": 3.9, "CO2(g)": 3.9, "H2O(g)": 0.98, "HCHO(g)": 0.038}, "left_after_its_purge": {"CO*": 3.1, "CH*": 1.9, "CCO*": 0.25, "CH2C*": 0.066}}]}, "simulated_window_up_to_400_°C": {"rev-vdW-DF2": "none", "r²SCAN+rVV10": "none", "optB88-vdW": "none", "RPBE": "none", "agreement": "No functional has one.", "rev-vdW-DF2, if every adsorbate crowds every other": "none", "rev-vdW-DF2, if the steps whose tops weren't found have no barrier": "none", "self-limited growth, without the window's other conditions": {"rev-vdW-DF2": "125 to 150 °C", "r²SCAN+rVV10": "none", "optB88-vdW": "125 °C", "RPBE": "175 to 200 °C"}}}